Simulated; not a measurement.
{"material": "amorphous Si₇₉P₁₅Al₆ oxide", "family": "silicate glasses and oxynitrides", "design": {"base": "Si", "second": "Al", "second_percent": 6, "third": "P", "third_percent": 15, "fourth": null, "fourth_percent": 0, "nitrogen": 0}, "nominal_atomic_percent": {"Al": 1.97, "O": 67.16, "P": 4.93, "Si": 25.94}, "method": "The learned potential PET-MAD-S 1.6 cooled 6 melts of about 99 atoms (starting temperature 4200 to 4500 K) at 93 to 99 K/ps, with its pressure corrected to DFT's, to 45% of their starting temperature, and then to 300 K in a few ps. r²SCAN+rVV10 then relaxed each glass's atoms and volume at 0 K. Springs kept the hot anions from pairing. So fast a quench leaves more disorder than a real glass has, and the composition may really crystallise or unmix. VASP then calculated the cells in r²SCAN+rVV10 at one k-point, without spin. A cell counts as relaxed if no force is over 0.15 eV/Å. A learned potential proposes how the ions follow a strain or a field, and directions in which it slides are pinned. That can leave one cell's modulus a fifth too high. The moduli are Voigt's averages, an upper bound. Neighbours are counted within 1.32 times the cation's usual distance to its three nearest anions, and their means are over the cations. The mean bond length averages each kind of bond's median. The formation energy is from the elements' crystals and molecules, whose runs had their own cutoff and k-meshes, with no correction. The electrons' responses are plain r²SCAN's. The spectrum is of independent electrons on a finer mesh, with the empty bands raised by HSE06's shift. Tauc's line is fitted where α is 30,000 to 200,000 per cm, and no gap is given where it ends well below the cells' lowest transitions. The index is at 633 nm, from ε∞ in a finite field, with that spectrum's dispersion.", "check_against_measurements": {"summary": "Against measurements on dense films and bulk glasses of oxides and oxynitrides, this method's mean error, and its root-mean-square error in a change, were: density 1% low and 5% (45 cases); Young's modulus 18% low and 21% (29 cases); index 1% high and 3% (34 cases); dielectric constant κ 3% low and 37% (76 cases); Tauc gap 13% low and 23% (31 cases, and 1 with no value). Over amorphous materials of all sorts, they were 1% high and 2% for 50 bond lengths, and 1% high and 13% for 53 coordination numbers. No formation energy or thermal conductivity was compared.", "properties": {"density": {"bar": "met", "least_change_taken_as_resolved": "12%"}, "Young's modulus": {"bar": "missed, with an error in a change of 21% (23% among films), against a bar of 11% and 64% for predicting no change", "least_change_taken_as_resolved": "26%"}, "refractive index": {"bar": "missed, with an error in a change of 4.1% among films, against a bar of 3.5% and 19% for predicting no change", "least_change_taken_as_resolved": "7%"}, "dielectric constant κ": {"bar": "missed, with an error in a change of 37% (45% among films), against a bar of 15% and 90% for predicting no change", "least_change_taken_as_resolved": "57%"}, "Tauc gap": {"bar": "missed, with an error in a change of 23%, against a bar of 9% and 39% for predicting no change", "least_change_taken_as_resolved": "26%"}, "mean bond length": {"bar": "missed, with an error in a change of 2.7% among films, against a bar of 2% and 22% for predicting no change", "least_change_taken_as_resolved": "4%"}, "mean coordination number": {"bar": "missed, with an error in a change of 13% (15% among films), against a bar of 10% and 69% for predicting no change", "least_change_taken_as_resolved": "17%"}}}, "density_g_per_cm3": {"mean": 2.312, "standard_error": 0.063, "cells": 6}, "youngs_modulus_gpa": {"mean": 68.825, "standard_error": 6.023, "cells": 6}, "refractive_index": {"mean": 1.462, "standard_error": 0.011, "cells": 4}, "static_dielectric_constant": {"mean": 3.853, "standard_error": 0.068, "cells": 4}, "tauc_gap_ev": {"mean": 7.86, "standard_error": 0.064, "cells": 4}, "mean_coordination": {"mean": 4.036, "standard_error": 0.017, "cells": 6}, "mean_bond_length_angstrom": {"mean": 1.619, "standard_error": 0.003, "cells": 6}, "formation_energy_ev_per_atom": {"mean": -2.861, "standard_error": 0.012, "cells": 6}, "reuss_lower_bound_on_youngs_modulus_gpa": 61.074, "neighbours": {"Al": {"O": {"number": 4.364, "median_distance_angstrom": 1.78}}, "O": {"Al": {"number": 0.12, "median_distance_angstrom": 1.78}, "P": {"number": 0.291, "median_distance_angstrom": 1.552}, "Si": {"number": 1.561, "median_distance_angstrom": 1.619}}, "P": {"O": {"number": 4.0, "median_distance_angstrom": 1.552}}, "Si": {"O": {"number": 4.019, "median_distance_angstrom": 1.619}}}, "spectrum": {"note": "Near and below the gap it includes the defect states that so fast a quench leaves.", "photon_energy_ev": [6.9, 7.4, 7.9, 8.4, 8.9, 9.4, 9.9, 10.4, 10.9], "epsilon_2": [0.007, 0.021, 0.052, 0.095, 0.191, 0.407, 0.731, 1.081, 1.487]}, "notes_on_the_results": {"remarks": ["HSE06's highest filled and lowest empty levels at Γ, which may be a defect's, lie 6.14, 6.41, 6.47, 5.85 eV apart in the cells. It puts the six levels on each side of the gap 1.13 eV further apart, on average, than r²SCAN does.", "Tauc's line is fitted to the cells' mean r²SCAN spectrum of independent electrons, raised by that much, where α is 30,000 to 200,000 cm⁻¹. α first reaches 10,000 cm⁻¹ at 7.80 eV and 100,000 cm⁻¹ at 9.35 eV.", "The cells' own indices are 1.459, 1.458, 1.492, 1.439, and those cells' mean density is 2.228 g/cm³."]}, "run_times": ["melt and quench on the learned potential PET-MAD-S 1.6 (with VASP's single points, to correct its pressure), 6 runs (97 to 104 atoms): 4,774 to 7,324 s each on 4 vCPUs (AMD EPYC, Intel Xeon).", "r²SCAN+rVV10 relaxation in VASP, 6 runs (97 to 104 atoms): 303 to 799 s each on 16 vCPUs (AMD EPYC, Intel Xeon).", "r²SCAN response to a field in VASP, 4 runs (97 to 104 atoms): 1,074 to 1,334 s each on 16 vCPUs (AMD EPYC, Intel Xeon).", "r²SCAN response to a field in VASP (again, by damped steps, as the Born charges had missed their sum rule), 2 runs (97 to 98 atoms): 1,548 to 2,092 s each on 16 vCPUs (AMD EPYC, Intel Xeon).", "r²SCAN+rVV10 force constants in VASP, 4 runs (97 to 104 atoms): 426 to 1,059 s each on 16 vCPUs (AMD EPYC, Intel Xeon).", "r²SCAN+rVV10 elastic constants in VASP, 6 runs (97 to 104 atoms): 677 to 1,382 s each on 16 vCPUs (AMD EPYC, Intel Xeon).", "HSE06 levels in VASP, 4 runs (97 to 104 atoms): 143 to 360 s each on 16 vCPUs (AMD EPYC, Intel Xeon).", "r²SCAN optical spectrum in VASP, 4 runs (97 to 104 atoms): 344 to 760 s each on 16 vCPUs (AMD EPYC, Intel Xeon)."]}